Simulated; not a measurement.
{"formula": "Th2H2TeS2", "space_group": "R-3m", "property": "refractive index and optical absorption", "method": {"name": "r²SCAN+rVV10 by independent particles, moved to HSE06's gap, without excitons, local fields, phonons or spin–orbit coupling", "program": "dft", "known_error": "In our tests on 54 crystals with direct gaps over 1.2 eV, it missed the refractive index measured below the gap by 3% on average, while Abbe numbers were about a quarter too high, and absorption near the edge was often only half the measured."}, "notes": ["Local fields would lower the index and the absorption most for light polarised perpendicular to its layers. In our tests on four layered semiconductors, that index less the one within the layers was 0.2 to 0.6 too high, so a large birefringence may be half the real one, and a small one many times too small or of the wrong sign.", "The onsets share the error of HSE06's gap. In our tests on 150 semiconductors to which it gave 1 to 4 eV, HSE06 missed the measured gap by 0.3 eV on average, and was up to about 1 eV too narrow in ionic ones.", "The remaining notes are on the crystal's structure and ground state.", "The gap in r²SCAN+rVV10 is typically 20 to 30% too narrow, by our tests.", "With spin–orbit coupling a gap in r²SCAN+rVV10 is usually too narrow, so it needn't be nearer the real one than the gap without."], "caution": "Some of these results are doubtful; see the notes after them.", "structure": {"cell": {"a": 4.079, "c": 31.598}, "sites": [["Th", "6c", 0, 0, 0.2595], ["H", "6c", 0, 0, 0.3995], ["Te", "3a", 0, 0, 0], ["S", "6c", 0, 0, 0.1202]], "relaxed_in": "r²SCAN+rVV10", "starting_structure": "a calculated one from the Alexandria database"}, "values": {"refractive_index_at_long_wavelengths": 2.73, "electronic_permittivity": 7.48, "refractive_index_at_589_nm": 2.95, "refractive_index_at_589_nm_by_polarisation": {"across c": 2.96, "along c": 2.93}, "birefringence_at_long_wavelengths": 0.05, "birefringence_at_589_nm": 0.036, "abbe_number": 10, "onset_of_direct_absorption_at_1_per_μm_eV": 3.47, "onset_above_band_gap_eV": 0.06, "onset_of_direct_absorption_at_10_per_μm_eV": 3.57, "direct_absorption_at_589_nm_per_μm": 0, "efficiency_of_an_ideal_solar_cell_0.5_μm_thick_by_direct_absorption_percent": 1.4}, "ground_state": {"method": "r²SCAN+rVV10", "program": "dft", "energy_above_hull_meV_per_atom": 47, "magnetic_order": "none"}, "notes_on_the_results": {"notes": ["Every transition is moved up by 0.40 eV, which makes the least direct gap 3.47 eV, as in HSE06. The band gap in HSE06 is 3.41 eV, and without phonons nothing is absorbed between the two.", "The transition across r²SCAN+rVV10's least direct gap, at Γ, is allowed: its Kane energy 2|p|²/m is 2.43 eV, as a mean over polarisations (2.0 across c and 3.3 along c). Several states lie at each end, and the Kane energy is summed over those at one end.", "The polarisations' onsets lie close together: their spread, from where one reaches 1 per μm to where all do, is 0.02 eV.", "Up to 10 eV, the mean ε₂, smoothed by 0.1 eV, has peaks of 15 at 4.3 eV, 9.3 at 6.1 eV and 7.1 at 8.0 eV.", "Spin–orbit coupling, which is left out, narrows the least direct gap by 0.32 eV, and may move the onsets by as much. A solar cell's efficiency could be far from this one."]}, "run_times": {"this_property": ["HSE06 single point with band energies (7 atoms, 100 k-points, bands at 5 k-points): 25 s on 16 vCPUs (Intel Xeon).", "r²SCAN+rVV10 single point with independent-particle optics (7 atoms, 121 k-points, 81 bands, k·p interpolation between the k-points): 36 s on 4 vCPUs (Intel Xeon).", "r²SCAN+rVV10 single point with independent-particle optics (7 atoms, 121 k-points, 1 k-point for the optics, 38 empty bands): 14 s on 4 vCPUs (Intel Xeon).", "Together these used 10 vCPU-minutes."]}}